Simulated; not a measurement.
{"material": "amorphous SiO₂/largely crystalline HfO₂ with an oxide layer of 75% Zr and 25% Sn", "family": "dipole layers between amorphous silica and largely crystalline hafnia", "design": {"dopant": "Zr", "codopant": "Sn", "share": 25}, "added_cations_1e14_per_cm2": {"Sn": 1.81, "Zr": 5.44}, "method": "Learned potentials made this structure. NEP89 quenched the two films, and PET-MAD relaxed them, and then, with every mass set to 25 u, melted the middle of the stack at 5000 K, held it at 3200 K for 4.5 ps, cooled it to 1400 K in 9 ps and then to 100 K, and relaxed it. r²SCAN at 500 eV (PAW, Γ point, dipole correction) then relaxed it for up to 12 steps, towards 0.12 eV/Å. Atoms tagged 0 stayed where the potentials put them, and those tagged 2 moved as one body. The undoped stacks' and crystalline oxides' values were calculated beforehand in the DFT code, with the same PAW files. A threshold shift is the vacuum step of a blank, which is the same stack with a layer of HfO₂, less this stack's.", "check_against_measurements": "This method missed its check: for six elements, differences between mean shifts were 0.32 V off, where 0.25 was allowed and predicting no change gives 0.44. That supports a large change's direction, and not its size. The other quantities are unchecked. No measured shift was compared for Sn. No measured shift was compared for Zr.", "limits": "There is no silicon channel, gate metal or fixed charge, and the layer was put at the interface by hand. The potentials have no explicit long-range electrostatics. PET-MAD's energies favour large dipoles more than r²SCAN's do, so it probably exaggerates differences between layers. The slab's free faces can set its gap. The melt's height is fixed by an assumed volume for each oxide, which the added thickness mostly repeats.", "note": "This is one small glass. Its step scatters from glass to glass by 0.6 to 1.2 V, depending on the layer, so only the mean of many is a prediction. A state's shares are as the DFT code divides it among the atoms, and another division would give other shares.", "zero_of_the_shifts": "The blank only adds HfO₂ to HfO₂, which should shift nothing, yet its vacuum step lies 0.26 ± 0.05 V from that of the stack with no layer, for an unknown cause. So the zero of these shifts is unsure by about that much, and those from the blank were mostly more negative than the measured ones. This layer's mean shift is negative from the blank and positive from the stack with no layer, so the calculation doesn't show which way it moves a threshold.", "threshold_shift_of_all_cells_V": {"mean": -0.15, "standard_error": 0.069, "cells": 124, "mean_from_the_stack_with_no_layer": 0.107}, "r2SCAN": {"vacuum_step_hafnia_less_silica_eV": -0.343, "slab_gap_eV": 2.991, "highest_filled_state_shares": {"O": 0.95, "Si": 0.0, "Hf": 0.05, "Sn": 0.0, "Zr": 0.0}, "lowest_empty_state_shares": {"O": 0.55, "Si": 0.03, "Hf": 0.04, "Sn": 0.35, "Zr": 0.03}, "threshold_shift_V": -1.512, "largest_force_left_eV_per_angstrom": 0.077, "dopants": {"Sn": {"effective_coordination_number": 4.43, "oxygen_bond_angstrom": 1.996, "share_of_its_oxygens_on_Si": 0.22, "share_of_its_oxygens_on_Hf": 0.56}, "Zr": {"effective_coordination_number": 4.88, "oxygen_bond_angstrom": 2.061, "share_of_its_oxygens_on_Si": 0.3, "share_of_its_oxygens_on_Hf": 0.57}}, "Si_O_Si_bridges": 43, "oxygens_on_one_Si": 10, "O_O_bonds": 0}, "structure_from_the_learned_potentials": {"cell_angstrom": [10.5, 10.5, 29.0], "elements": "O O O O O O O O O O Si O O Si O Si O Si Si Si O O Si O Si Si O O O O O O O O O Si Si Si Si O O O O Si Si Si Si O O O O O O Si O Si Si Si O Si Si O O O Si O O O O O O O Hf O O Hf O O O Hf Hf O Hf O Hf Hf Hf Hf O Hf O O Hf O O O Hf Hf Hf O O O O O O O O O O O O Hf Hf O Hf Hf O O O Hf O O Hf O O O O O Hf O O O O O O Hf O O Hf O O O O Hf Sn O O O O O O Zr Zr O O Zr O Zr O Sn O O O O Zr Zr O O", "tags": "000000101001100110010111001110000001011111110011010100101011101010111111111211222211112211212122112222211112221211221211111121212122122122112222111111111111111111111111", "positions_angstrom": [[5.554, 1.892, 6.116], [6.562, 4.452, 5.608], [10.26, 9.547, 7.554], [0.335, 1.472, 8.672], [4.855, 10.169, 7.481], [3.696, 0.195, 5.14], [6.864, 2.726, 12.548], [0.95, 10.071, 5.227], [2.418, 0.573, 11.655], [6.982, 8.707, 7.582], [5.445, 3.518, 6.411], [0.852, 3.199, 12.348], [4.933, 1.153, 11.075], [2.313, 3.588, 6.044], [0.058, 5.784, 7.819], [3.63, 7.531, 9.679], [2.579, 5.231, 12.432], [0.138, 5.9, 6.205], [1.889, 1.726, 8.276], [2.029, 9.616, 11.019], [4.656, 7.613, 8.386], [2.215, 6.767, 9.335], [2.908, 9.657, 16.169], [7.477, 3.753, 9.962], [2.177, 0.62, 5.6], [10.296, 10.442, 8.882], [6.224, 5.112, 11.979], [8.934, 4.086, 11.947], [7.214, 0.11, 11.734], [8.821, 9.131, 5.523], [3.919, 3.954, 5.953], [5.776, 3.847, 8.001], [0.394, 7.495, 5.855], [2.238, 0.575, 7.209], [6.264, 9.827, 5.34], [5.716, 10.245, 11.29], [7.304, 8.705, 5.968], [3.411, 1.626, 10.912], [0.695, 6.063, 9.37], [9.65, 6.9, 12.988], [8.867, 0.096, 9.636], [6.21, 5.934, 9.563], [3.216, 9.053, 10.049], [1.863, 4.156, 11.503], [7.601, 5.665, 6.051], [6.919, 4.729, 8.804], [8.74, 0.062, 11.266], [5.005, 9.394, 12.478], [7.612, 5.646, 7.673], [4.574, 7.045, 11.017], [9.173, 5.46, 5.604], [9.489, 1.358, 11.933], [2.057, 3.175, 7.592], [10.387, 9.056, 6.011], [0.776, 9.751, 10.005], [5.102, 0.3, 5.997], [6.137, 6.49, 11.034], [5.566, 8.991, 8.346], [1.046, 4.678, 10.186], [9.81, 2.832, 12.55], [7.356, 3.896, 11.588], [7.103, 7.134, 5.514], [4.06, 6.647, 14.041], [1.957, 2.213, 5.178], [9.176, 7.522, 11.572], [1.336, 4.87, 5.694], [5.868, 9.439, 9.874], [7.525, 7.283, 11.365], [3.196, 3.209, 11.207], [10.072, 6.892, 10.302], [3.007, 1.518, 9.369], [9.35, 9.131, 11.74], [4.705, 2.897, 18.566], [10.006, 1.754, 18.312], [8.302, 6.95, 20.184], [1.31, 7.199, 22.327], [7.193, 6.604, 17.952], [10.023, 4.23, 17.947], [8.309, 5.834, 23.803], [10.06, 4.534, 23.432], [4.812, 1.95, 22.33], [4.812, 5.831, 23.8], [9.995, 5.581, 19.724], [8.264, 1.645, 20.188], [1.315, 2.93, 18.545], [8.446, 8.259, 18.219], [6.558, 9.783, 23.429], [6.562, 4.538, 23.43], [8.146, 3.208, 16.388], [6.556, 0.131, 19.75], [6.558, 8.31, 22.038], [1.346, 6.95, 20.227], [1.309, 1.948, 22.332], [2.562, 6.733, 17.941], [1.308, 8.639, 23.852], [8.308, 0.581, 23.807], [3.04, 6.257, 16.022], [10.062, 0.297, 19.737], [10.058, 9.785, 23.43], [3.06, 3.06, 22.046], [10.06, 3.06, 22.044], [8.306, 8.64, 23.85], [4.813, 3.39, 23.857], [6.394, 4.147, 18.07], [4.478, 9.617, 15.625], [4.815, 6.85, 20.137], [8.282, 4.395, 19.837], [4.806, 0.581, 23.802], [10.06, 8.31, 22.04], [3.06, 8.312, 22.04], [6.834, 9.535, 17.785], [8.309, 7.198, 22.325], [3.123, 5.604, 19.671], [1.386, 9.642, 20.042], [4.809, 7.199, 22.326], [3.061, 4.534, 23.432], [1.248, 1.696, 20.208], [1.31, 5.83, 23.801], [0.681, 5.842, 15.499], [6.497, 5.697, 19.722], [10.182, 9.456, 18.178], [2.672, 9.514, 17.755], [1.234, 8.2, 18.624], [5.999, 4.208, 14.743], [8.31, 3.391, 23.857], [8.312, 9.604, 19.862], [10.057, 5.782, 21.845], [6.536, 1.554, 18.22], [8.31, 1.948, 22.332], [4.796, 1.698, 20.205], [1.309, 3.388, 23.86], [3.052, 0.532, 21.846], [9.43, 2.867, 14.151], [3.06, 5.783, 21.846], [10.055, 0.532, 21.847], [3.114, 0.222, 19.751], [4.809, 8.639, 23.853], [6.557, 0.533, 21.846], [8.273, 2.876, 18.52], [4.799, 9.722, 19.661], [1.306, 0.58, 23.804], [6.561, 5.783, 21.842], [6.562, 3.061, 22.043], [3.058, 9.786, 23.43], [2.99, 2.336, 15.521], [8.506, 5.504, 15.383], [3.165, 4.43, 15.214], [3.802, 2.541, 13.717], [2.271, 0.452, 15.461], [3.093, 4.139, 18.112], [2.046, 8.613, 12.305], [4.219, 4.45, 13.448], [3.615, 8.456, 13.547], [2.968, 1.651, 18.329], [1.228, 2.932, 16.328], [10.076, 4.085, 15.925], [4.922, 6.206, 16.512], [5.945, 0.271, 16.514], [8.777, 8.324, 16.093], [9.669, 7.07, 14.954], [10.124, 6.936, 18.247], [2.403, 8.266, 15.403], [4.736, 2.031, 16.495], [4.807, 4.386, 19.963], [7.313, 2.662, 14.539], [6.665, 5.318, 16.434], [7.03, 0.798, 15.016], [1.263, 4.455, 19.872]]}, "structure_after_r2SCAN": {"cell_angstrom": [10.5, 10.5, 29.0], "elements": "O O O O O O O O O O Si O O Si O Si O Si Si Si O O Si O Si Si O O O O O O O O O Si Si Si Si O O O O Si Si Si Si O O O O O O Si O Si Si Si O Si Si O O O Si O O O O O O O Hf O O Hf O O O Hf Hf O Hf O Hf Hf Hf Hf O Hf O O Hf O O O Hf Hf Hf O O O O O O O O O O O O Hf Hf O Hf Hf O O O Hf O O Hf O O O O O Hf O O O O O O Hf O O Hf O O O O Hf Sn O O O O O O Zr Zr O O Zr O Zr O Sn O O O O Zr Zr O O", "tags": "000000101001100110010111001110000001011111110011010100101011101010111111111211222211112211212122112222211112221211221211111121212122122122112222111111111111111111111111", "positions_angstrom": [[5.554, 1.892, 6.116], [6.562, 4.452, 5.608], [10.26, 9.547, 7.554], [0.335, 1.472, 8.672], [4.855, 10.169, 7.481], [3.696, 0.195, 5.14], [6.831, 2.645, 12.407], [0.95, 10.071, 5.227], [2.366, 0.546, 11.641], [6.982, 8.707, 7.582], [5.445, 3.518, 6.411], [0.808, 3.117, 12.282], [4.895, 1.102, 11.08], [2.313, 3.588, 6.044], [0.058, 5.784, 7.819], [3.612, 7.519, 9.665], [2.465, 5.21, 12.384], [0.138, 5.9, 6.205], [1.889, 1.726, 8.276], [2.008, 9.585, 11.002], [4.656, 7.613, 8.386], [2.203, 6.742, 9.331], [2.652, 9.453, 15.95], [7.519, 3.762, 9.929], [2.177, 0.62, 5.6], [10.296, 10.442, 8.882], [6.222, 5.072, 11.95], [8.918, 4.047, 11.941], [7.191, 0.054, 11.728], [8.821, 9.131, 5.523], [3.919, 3.954, 5.953], [5.776, 3.847, 8.001], [0.394, 7.495, 5.855], [2.238, 0.575, 7.209], [6.264, 9.827, 5.34], [5.684, 10.198, 11.296], [7.304, 8.705, 5.968], [3.379, 1.6, 10.942], [0.681, 6.046, 9.357], [9.612, 6.825, 12.917], [8.836, 0.057, 9.582], [6.153, 5.901, 9.55], [3.201, 9.043, 10.023], [1.788, 4.122, 11.455], [7.601, 5.665, 6.051], [6.919, 4.729, 8.804], [8.699, 0.0, 11.208], [4.975, 9.312, 12.448], [7.612, 5.646, 7.673], [4.541, 7.014, 11.013], [9.173, 5.46, 5.604], [9.476, 1.297, 11.815], [2.057, 3.175, 7.592], [10.387, 9.056, 6.011], [0.761, 9.729, 9.985], [5.102, 0.3, 5.997], [6.108, 6.452, 11.022], [5.566, 8.991, 8.346], [0.999, 4.63, 10.125], [9.762, 2.746, 12.481], [7.352, 3.874, 11.551], [7.103, 7.134, 5.514], [4.031, 6.447, 13.965], [1.957, 2.213, 5.178], [9.145, 7.478, 11.526], [1.336, 4.87, 5.694], [5.862, 9.422, 9.87], [7.494, 7.253, 11.32], [3.178, 3.209, 11.203], [10.047, 6.862, 10.26], [2.989, 1.525, 9.386], [9.322, 9.082, 11.685], [4.486, 2.69, 18.381], [9.78, 1.55, 18.123], [8.086, 6.747, 19.984], [1.08, 6.979, 22.134], [6.994, 6.39, 17.77], [9.812, 4.024, 17.799], [8.079, 5.614, 23.61], [9.83, 4.314, 23.239], [4.582, 1.73, 22.137], [4.582, 5.611, 23.606], [9.778, 5.378, 19.539], [8.029, 1.436, 19.994], [1.096, 2.725, 18.373], [8.217, 8.056, 18.069], [6.328, 9.563, 23.236], [6.332, 4.318, 23.237], [7.946, 3.039, 16.221], [6.321, -0.074, 19.568], [6.328, 8.091, 21.844], [1.108, 6.74, 20.029], [1.079, 1.729, 22.138], [2.354, 6.544, 17.769], [1.078, 8.419, 23.659], [8.077, 0.361, 23.613], [2.866, 6.032, 15.882], [9.839, 0.089, 19.547], [9.827, 9.565, 23.237], [2.83, 2.84, 21.852], [9.83, 2.841, 21.851], [8.076, 8.42, 23.656], [4.583, 3.171, 23.663], [6.192, 3.923, 17.908], [4.237, 9.408, 15.412], [4.592, 6.639, 19.939], [8.061, 4.189, 19.667], [4.576, 0.361, 23.609], [9.83, 8.09, 21.847], [2.829, 8.092, 21.847], [6.609, 9.314, 17.604], [8.079, 6.979, 22.132], [2.9, 5.4, 19.487], [1.164, 9.433, 19.85], [4.578, 6.979, 22.132], [2.831, 4.314, 23.239], [1.026, 1.48, 20.01], [1.08, 5.61, 23.607], [0.51, 5.632, 15.376], [6.265, 5.484, 19.538], [9.951, 9.251, 18.002], [2.419, 9.322, 17.533], [1.008, 7.996, 18.437], [5.835, 3.978, 14.595], [8.08, 3.172, 23.663], [8.081, 9.404, 19.687], [9.827, 5.562, 21.651], [6.322, 1.338, 18.021], [8.08, 1.728, 22.139], [4.577, 1.482, 20.006], [1.079, 3.168, 23.666], [2.822, 0.313, 21.652], [9.318, 2.676, 14.053], [2.83, 5.564, 21.652], [9.825, 0.312, 21.654], [2.882, 0.021, 19.559], [4.579, 8.419, 23.66], [6.327, 0.313, 21.652], [8.05, 2.672, 18.361], [4.563, 9.521, 19.42], [1.076, 0.36, 23.611], [6.331, 5.563, 21.649], [6.332, 2.841, 21.85], [2.828, 9.566, 23.237], [2.781, 2.127, 15.34], [8.338, 5.331, 15.211], [2.987, 4.214, 15.043], [3.661, 2.344, 13.566], [2.041, 0.255, 15.234], [2.874, 3.946, 17.924], [2.009, 8.55, 12.245], [4.104, 4.27, 13.326], [3.595, 8.261, 13.453], [2.745, 1.455, 18.135], [1.033, 2.733, 16.154], [9.894, 3.901, 15.782], [4.724, 5.936, 16.422], [5.717, 0.05, 16.349], [8.555, 8.154, 15.936], [9.522, 6.903, 14.878], [9.906, 6.726, 18.039], [2.201, 8.034, 15.205], [4.511, 1.806, 16.318], [4.582, 4.173, 19.774], [7.167, 2.438, 14.406], [6.49, 5.097, 16.281], [6.81, 0.588, 14.863], [1.047, 4.245, 19.694]]}, "run_times": ["melt and quench of 2 cells with the learned potential PET-MAD, 64 runs (168 atoms): 4,384 to 7,392 s each on 4 vCPUs (AMD EPYC).", "r²SCAN relaxation, 128 runs (168 atoms): 112 to 1,447 s each on 16 vCPUs (AMD EPYC, Intel Xeon).", "HSE06 single point, 4 runs (168 atoms): 461 to 690 s each on 16 vCPUs (AMD EPYC, Intel Xeon)."]}